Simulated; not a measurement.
{"formula": "CaAu2Al4Si", "space_group": "P4/nmm", "property": "electric field gradients and quadrupole couplings", "method": {"name": "r²SCAN", "program": "dft", "known_error": "These runs use's own PAW data, which differ from the ground state's."}, "notes": ["The gradients are for atoms at rest. Vzz is the tensor's principal value of largest size. A coupling is the size of eQVzz/h, for the isotope's tabulated quadrupole moment Q (Stone, IAEA, INDC(NDS)-0833, 2021). A site's number counts its element's sites in the structure's order.", "Spin–orbit coupling is left out, which can move the gradients at and beside Au. In our tests it moved some heavy elements' by next to nothing, and Bi's in Bi₂Se₃ by over half."], "caution": "Some of these results are doubtful; see the notes after them.", "structure": {"origin_choice": 2, "cell": {"a": 5.989, "c": 8.385}, "sites": [["Ca", "2a", 0.75, 0.25, 0], ["Au", "2b", 0.75, 0.25, 0.5], ["Au", "2c", 0.25, 0.25, 0.1459], ["Al", "8j", 0.0012, 0.0012, 0.3215], ["Si", "2c", 0.25, 0.25, 0.8539]], "relaxed_in": "r²SCAN", "starting_structure": "a guess, made by putting other elements into another crystal's structure, and relaxing or resizing it with learned potentials"}, "values": {"sites": {"Ca": {"Vzz_1e21_V_per_m2": 2.12, "asymmetry": 0.0, "isotope": "43Ca", "quadrupole_coupling_size_MHz": 2.09, "highest_NQR_line_MHz": 0.448}, "Au1": {"Vzz_1e21_V_per_m2": 8.37, "asymmetry": 0.0, "Vzz_axis": "along c", "isotope": "197Au", "quadrupole_coupling_size_MHz": 111, "highest_NQR_line_MHz": 55.4}, "Au2": {"Vzz_1e21_V_per_m2": -7.25, "asymmetry": 0.0, "Vzz_axis": "along c (towards a neighbouring Si)", "isotope": "197Au", "quadrupole_coupling_size_MHz": 95.8, "highest_NQR_line_MHz": 47.9}, "Al": {"Vzz_1e21_V_per_m2": 1.19, "asymmetry": 0.31, "isotope": "27Al", "quadrupole_coupling_size_MHz": 4.23, "highest_NQR_line_MHz": 1.25}, "Si": {"Vzz_1e21_V_per_m2": -1.01, "asymmetry": 0.0}}}, "ground_state": {"method": "r²SCAN", "program": "dft", "energy_above_hull_meV_per_atom": 0, "magnetic_order": "none"}, "notes_on_the_results": {"notes": ["At Au1, a coarser mesh of k-points changes the gradient by 9%.", "At Au2, a coarser mesh of k-points changes the gradient by 7%.", "By Löwdin's projections in the DFT code, Au1's d orbitals hold 9.49 electrons, and dxy + dx²−y² − (dxz + dyz)/2 − dz² is −0.01, with z along the axis of Vzz; Au2's d orbitals hold 9.54 electrons, and dxy + dx²−y² − (dxz + dyz)/2 − dz² is +0.02, with z along the axis of Vzz. These counts move charge from anions to cations, so they compare only between sites with like neighbours, and to about 0.03 electron. A positive imbalance makes Vzz more positive, but uneven p orbitals, which aren't counted, often outweigh it.", "The gradient at Au1 and Au2 is less sure than the known error says. Those of linear gold(I) were 11 to 38% too small, and those of square-planar gold(III) up to 1.9 mm/s off, most of all where the measured one is near zero.", "At Ca, Al and Si, a coarser mesh of k-points may change the gradient by up to a quarter, or by 0.04 × 10²¹ V/m² where it is small."]}, "run_times": {"this_property": ["r²SCAN single point with electric field gradients (16 atoms, 640 k-points): 71 s on 4 vCPUs (Intel Xeon).", "r²SCAN single point with electric field gradients on a coarser k-mesh as a check (16 atoms, 294 k-points): 36 s on 4 vCPUs (Intel Xeon).", "r²SCAN single point (16 atoms, 294 k-points): 28 s on 4 vCPUs (AMD EPYC).", "Together these used 9.0 vCPU-minutes."]}}